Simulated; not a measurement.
{"formula": "Ca2Ag3Al5", "space_group": "Ibam", "property": "relaxed structure and formation energy", "method": {"name": "r²SCAN", "program": "dft", "known_error": "On alloys and other crystals with few anions or none in our tests, it missed measured formation enthalpies by 0.05 eV per atom and volumes by 1.5% on average. Its competing phases and elements may have used any of our builds. Put on one zero, their energies agreed within 0.13 meV per atom in nine of ten, but about one magnetic run in fifty ended in another state."}, "notes": ["A learned potential took the relaxation's first steps, and DFT finished it. No distortion of lower symmetry was looked for, except any that an order of spins or orbitals brings, so the crystal may be unstable against one.", "The hull is built from a list of measured and predicted phases of these elements, in the same method. Most of those were relaxed by a learned potential and then loosely by DFT, which in a few left the potential's cell as it was.", "In our tests the cohesive energies of 22 transition metals missed by 0.4 eV per atom on average, and a compound carries its elements' errors in proportion.", "The states at the Fermi level are averaged over about 0.1 eV.", "A label such as Ag1 counts that element's sites, in the structure's order.", "The formation energy is relative to fcc Ca, fcc Ag and fcc Al.", "Our list of phases has no other structure of this formula, so none was compared."], "values": {"formation_energy_eV_per_atom": -0.271, "energy_above_hull_meV_per_atom": 44, "cohesive_energy_eV_per_atom": 3.34, "band_gap_eV": 0.0, "states_at_fermi_level_per_eV_per_atom": 0.41, "unenhanced_sommerfeld_coefficient_mJ_per_K2_per_mol_of_atoms": 0.96, "density_g_per_cm3": 4.35, "volume_Å3_per_atom": 20.56, "magnetic_order": "none", "dimensions_of_bonding": 3, "is_polar": false, "nearest_neighbours_Å": {"Ag–Al": 2.56, "Ca–Ag": 3.25}, "neighbours": {"Ca": "6 Ag (2 at 3.25, 2 at 3.26 and 2 at 3.58 Å) and 10 Al at 3.26 to 3.56 Å", "Ag1": "6 Al (4 at 2.61 and 2 at 3.04 Å), 2 Ag at 3.01 Å and 4 Ca at 3.58 Å [distorted cuboctahedron]", "Ag2": "5 Al (1 at 2.56, 2 at 2.64 and 2 at 2.65 Å) and 4 Ca (2 at 3.25 and 2 at 3.26 Å)", "Al1": "4 Ag at 2.64 Å, 4 Al (2 at 2.96 and 2 at 3.01 Å) and 4 Ca at 3.56 Å [distorted cuboctahedron]", "Al2": "3 Ag (2 at 2.65 and 1 at 3.04 Å), 5 Al (2 at 2.67, 1 at 2.96 and 2 at 3.01 Å) and 4 Ca (2 at 3.51 and 2 at 3.56 Å) [distorted cuboctahedron]", "Al3": "3 Ag (1 at 2.56 and 2 at 2.61 Å), 2 Al at 2.67 Å and 4 Ca (1 at 3.26, 1 at 3.28 and 2 at 3.29 Å)"}, "lowest_mixture_of_other_formulas": [{"formula": "CaAg2Al3", "space_group": "P6/mmm", "share_of_atoms": 0.8, "formation_energy_eV_per_atom": -0.302, "structure_is_from": "Alexandria"}, {"formula": "Ca2AgAl3", "space_group": "P6_3/mmc", "share_of_atoms": 0.2, "formation_energy_eV_per_atom": -0.367, "structure_is_from": "Alexandria"}], "energy_above_that_mixture_meV_per_atom": 44}, "structure": {"cell": {"a": 11.38, "b": 11.997, "c": 6.025}, "sites": [["Ca", "8j", 0.2488, 0.3722, 0], ["Ag", "4a", 0, 0, 0.25], ["Ag", "8j", 0.1392, 0.6227, 0], ["Al", "4b", 0.5, 0, 0.25], ["Al", "8g", 0, 0.253, 0.25], ["Al", "8j", 0.1361, 0.1226, 0]], "relaxed_in": "r²SCAN", "before_relaxation": {"source": "a calculated one from the Alexandria database", "space_group": "Ibam", "cell": {"a": 11.727, "b": 11.896, "c": 5.986}, "sites": [["Ca", "8j", 0.2493, 0.3726, 0], ["Ag", "4a", 0, 0, 0.25], ["Ag", "8j", 0.1413, 0.6229, 0], ["Al", "4b", 0.5, 0, 0.25], ["Al", "8g", 0, 0.252, 0.25], ["Al", "8j", 0.1383, 0.1229, 0]]}}, "notes_on_the_results": {"notes": ["No lower state came from starting with parallel spins."]}, "run_times": {"relaxation_and_ground_state": ["The learned potential PET-MAD, first guess at the structure, which DFT may not use (20 atoms): 15 s on 4 vCPUs (Intel Xeon).", "r²SCAN single point, 2 runs (20 atoms): 31 s (96 k-points, light settings) and 48 s (24 k-points, spin-polarised) on 4 vCPUs (Intel Xeon).", "r²SCAN single point, 3 runs (20 atoms): from 11 s to 16 s (both of those: 96 k-points, spin-polarised, light settings) on 16 vCPUs, summing to 43 s.", "r²SCAN relaxation, 2 runs (20 atoms, 5 steps): 11 s (144 k-points) and 19 s (256 k-points) on 16 vCPUs (AMD EPYC).", "r²SCAN single point with band energies (20 atoms, 144 k-points, bands at 117 k-points): 23 s on 16 vCPUs (AMD EPYC).", "Together these used 32 vCPU-minutes."]}}